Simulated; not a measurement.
{"formula": "K6HfF12", "space_group": "R-3", "property": "relaxed structure and formation energy", "method": {"name": "r²SCAN", "program": "dft", "known_error": "On oxides and halides in our tests, it missed measured formation enthalpies by 0.07 eV per atom and volumes by 1% on average. Its competing phases and elements may have used any of our builds. Put on one zero, their energies agreed within 0.13 meV per atom in nine of ten, but about one magnetic run in fifty ended in another state."}, "notes": ["The values with spin–orbit coupling rest on a further run, with no atom moved and the spins started along c. All the others leave it out.", "The hull is built from a list of measured and predicted phases of these elements, in the same method. Most of those were relaxed by a learned potential and then loosely by DFT, which in a few left the potential's cell as it was.", "In our tests the cohesive energies of 22 transition metals missed by 0.4 eV per atom on average, and a compound carries its elements' errors in proportion.", "The states at the Fermi level are averaged over about 0.1 eV.", "A label such as F1 counts that element's sites, in the structure's order.", "The formation energy is relative to bcc K, hcp Hf and F₂ molecules.", "Our list of phases has no other structure of this formula, so none was compared.", "r²SCAN can give a metal moments that are too large, or that the real one lacks, and can choose the wrong order."], "caution": "Some of these results are doubtful; see the notes after them.", "values": {"formation_energy_eV_per_atom": -2.96, "energy_above_hull_meV_per_atom": 74, "cohesive_energy_eV_per_atom": 4.12, "band_gap_eV": 0.0, "states_at_fermi_level_per_eV_per_atom": 0.69, "unenhanced_sommerfeld_coefficient_mJ_per_K2_per_mol_of_atoms": 1.63, "density_g_per_cm3": 2.91, "volume_Å3_per_atom": 19.25, "magnetic_order": "ferromagnetic", "kind_of_order_is_decided_in_this_method": false, "net_moment_μB_per_formula_unit": 2.0, "formation_energy_with_spin_orbit_eV_per_atom": -2.959, "band_gap_with_spin_orbit_eV": 0.0, "states_at_fermi_level_with_spin_orbit_per_eV_per_atom": 0.69, "dimensions_of_bonding": 3, "is_polar": false, "nearest_neighbours_Å": {"Hf–F": 2.01, "F–F": 2.37, "K–F": 2.57}, "neighbours": {"K": "7 F at 2.57 to 2.88 Å", "Hf": "6 F at 2.01 Å [HfF₆ octahedron]", "F1": "1 Hf at 2.01 Å and 3 K (1 at 2.70, 1 at 2.80 and 1 at 2.88 Å)", "F2": "1 F at 2.37 Å and 4 K at 2.57 to 2.65 Å"}, "shortest_distances_of_other_pairs_Å": {"K–Hf": 3.92, "K–K": 3.93}, "lowest_mixture_of_other_formulas": [{"formula": "K3HfF7", "space_group": "I4_1/a", "share_of_atoms": 0.579, "formation_energy_eV_per_atom": -3.59, "structure_is_by_analogy": true}, {"formula": "KF2", "space_group": "I4/mmm", "share_of_atoms": 0.316, "formation_energy_eV_per_atom": -2.048, "structure_is_from": "our own calculations"}, {"formula": "KF", "space_group": "Fm-3m", "share_of_atoms": 0.105, "formation_energy_eV_per_atom": -2.929, "structure_is_from": "the Materials Project"}], "energy_above_that_mixture_meV_per_atom": 74}, "structure": {"cell": {"a": 11.059, "c": 10.359}, "sites": [["K", "18f", 0.0715, 0.2639, 0.6495], ["Hf", "3a", 0, 0, 0], ["F", "18f", 0.0458, 0.1694, 0.8938], ["F", "18f", 0.0697, 0.2509, 0.3942]], "relaxed_in": "r²SCAN", "before_relaxation": {"source": "a calculated one from the Alexandria database", "space_group": "R-3", "cell": {"a": 11.241, "c": 10.577}, "sites": [["K", "18f", 0.0692, 0.2608, 0.6517], ["Hf", "3a", 0, 0, 0], ["F", "18f", 0.0477, 0.1676, 0.8949], ["F", "18f", 0.0675, 0.2503, 0.3968]]}}, "notes_on_the_results": {"notes": ["DFT reaches this structure both by itself and after a learned potential has taken the relaxation's first steps. No distortion of lower symmetry was looked for, except any that an order of spins or orbitals brings, so the crystal may be unstable against one.", "The magnetic order is undecided, since the lowest states are too close to rank with confidence.", "Any gap is under 0.05 eV. Its Fermi level lies less than 0.1 eV above a gap of about 1.1 eV, with 1 electron between them for every 19 atoms, and less than 0.1 eV below a gap of about 5.9 eV, with 2 holes between them for every 19 atoms. The crystal's carriers and moments are those of holes in its anions' p bands. A functional without exact exchange spreads such holes too far, and so can a hybrid on the same symmetric structure. A real crystal would probably trap them, on single anions or in bonds between two, and not be a magnetic metal."]}, "run_times": {"relaxation_and_ground_state": ["The learned potential PET-MAD, first guess at the structure, which DFT may not use (19 atoms): 9 s on 4 vCPUs (Intel Xeon).", "r²SCAN single point, 3 runs (19 atoms): from 17 s (28 k-points, spin-polarised) to 23 s (54 k-points, light settings) on 4 vCPUs (Intel Xeon), summing to 60 s.", "r²SCAN single point, 10 runs (spin-polarised): from 10 s (19 atoms, 54 k-points, light settings) to 5.7 min (38 atoms, 162 k-points) on 16 vCPUs (Intel Xeon), summing to 10 min.", "r²SCAN relaxation, 2 runs (19 atoms, spin-polarised): 11 s (54 k-points, 4 steps) and 30 s (5×5×5 k-mesh, 6 steps) on 16 vCPUs (Intel Xeon).", "r²SCAN single point, 4 runs (spin-polarised, light settings): from 23 s to 3.4 min (both of those: 19 atoms, 54 k-points) on 16 vCPUs (Intel Xeon), summing to 5.3 min.", "r²SCAN single point with band energies, 2 runs (19 atoms, 324 k-points, spin-polarised): 43 s (bands at 18 k-points) and 47 s (bands at 108 k-points) on 16 vCPUs (Intel Xeon).", "r²SCAN single point with density of states (19 atoms, 54 k-points, 432-point k-mesh for the density of states, spin-polarised): 41 s on 16 vCPUs (Intel Xeon).", "r²SCAN+SOC single point with density of states (19 atoms, 54 k-points, 432-point k-mesh for the density of states): 1.7 min on 16 vCPUs (Intel Xeon).", "Together these used 5.5 vCPU-hours."]}}